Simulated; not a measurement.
{"formula": "Ba2Zn3Ga4Al", "space_group": "P-4m2", "property": "plasma frequency and Fermi velocity", "method": {"name": "r²SCAN", "program": "Our DFT code and BoltzTraP2 26.3.1", "known_error": "In our tests on 28 metals, its plasma frequencies missed the measured ones by 13% in the median and were mostly too high, most of all in the magnets Fe and FeSn, at 1.7 and 2.6 times the measured."}, "notes": ["BoltzTraP2 interpolated the bands from 243 irreducible k-points. The sums over the Fermi surface are at 300 K, without spin–orbit coupling. The plasma frequency is Drude's, unscreened. All electrons are taken to have one mean free path λ, which isn't calculated. Correlations that make electrons heavier are left out."], "values": {"plasma_frequency_eV": 4.68, "rms_fermi_velocity_1e5_m_per_s": 7.02, "resistivity_times_mean_free_path_1e-16_ohm_m2": 16.6, "lowest_plasma_frequency_eV": 3.15, "highest_plasma_frequency_eV": 5.28, "resistivity_times_mean_free_path_along_best_axis_1e-16_ohm_m2": 13.0, "resistivity_times_mean_free_path_along_worst_axis_1e-16_ohm_m2": 36.6}, "structure": {"cell": {"a": 4.435, "c": 11.19}, "sites": [["Ba", "2g", 0, 0.5, 0.2515], ["Zn", "1a", 0, 0, 0], ["Zn", "2g", 0, 0.5, 0.6282], ["Ga", "1c", 0.5, 0.5, 0.5], ["Ga", "1d", 0, 0, 0.5], ["Ga", "2g", 0, 0.5, 0.8681], ["Al", "1b", 0.5, 0.5, 0]], "relaxed_in": "r²SCAN", "starting_structure": "a calculated one from the Alexandria database"}, "ground_state": {"method": "r²SCAN", "program": "our DFT code", "energy_above_hull_meV_per_atom": 22, "magnetic_order": "none"}, "repeats": [{"of": "a sum over the Fermi surface", "report": ["Fermi surface at 300 K, on the structure that our DFT code relaxed, by BoltzTraP2 on VASP's bands in r²SCAN without spin–orbit coupling.", "The plasma frequency is 5.48 eV in the ab plane and 3.29 along c, with a root mean square of 4.86. The root-mean-square velocity is 7.31 × 10⁵ m/s. On its own k-mesh and at 300 K, this sum has 0.37 states per eV and atom at the Fermi level.", "With one mean free path for all electrons, the resistivity times that path is 12.5 × 10⁻¹⁶ Ω m² in the ab plane and 35.4 along c, with a harmonic mean of 16.0.", "Each run chooses its own uniform k-mesh, which here has 19,404 points, so part of any difference from another run may be the mesh's."], "run_times": {"this_calculation": ["BoltzTraP2, band interpolation and Boltzmann transport, 5 runs (10 atoms, 5 bands): from 6 s (50 irreducible k-points) to 18 s (1,518 irreducible k-points) on 4 vCPUs (AMD EPYC), summing to 43 s."]}}], "notes_on_the_results": {"notes": ["The plasma frequency is 5.28 eV in the ab plane and 3.15 along c, with a root mean square of 4.68. On their own k-mesh, these sums have 0.37 states per eV and atom at the Fermi level.", "The resistivity times λ is 13.0 × 10⁻¹⁶ Ω m² in the ab plane and 36.6 along c, with a harmonic mean of 16.6."]}, "run_times": {"this_property": ["Our DFT code, r²SCAN single point with band energies (10 atoms, 196 k-points, bands at 50 k-points): 19 s on 4 vCPUs (AMD EPYC).", "Our DFT code, r²SCAN single point with band energies, 4 runs (10 atoms, 196 k-points): from 11 s (bands at 105 k-points) to 32 s (bands at 320 k-points) on 16 vCPUs, summing to 96 s.", "BoltzTraP2, band interpolation and Boltzmann transport, 3 runs (10 atoms, 5 bands): from 5 s (105 irreducible k-points) to 6 s (243 irreducible k-points) on 4 vCPUs (AMD EPYC), summing to 17 s.", "Together these used 28 vCPU-minutes."]}}